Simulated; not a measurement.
{"formula": "HgNp(PO4)2", "space_group": "C2/m", "property": "refractive index and optical absorption", "method": {"name": "r²SCAN by independent particles, moved to HSE06's gap, without excitons, local fields, phonons or spin–orbit coupling", "program": "dft", "known_error": "We have no test on magnets, and in our tests on 54 other crystals with direct gaps over 1.2 eV, it missed the refractive index measured below the gap by 3% on average."}, "notes": ["Spin–orbit coupling, which is left out, splits a partly filled f shell, and may change the gap and this spectrum markedly.", "The onsets share the error of HSE06's gap. We have no test on such magnets, and in our tests on four magnetic dioxides of actinides HSE06 missed the measured gap by 0.3 eV on average.", "The remaining notes are on the crystal's structure and ground state.", "A partly filled 5f shell has several states in r²SCAN, and a calculation can end in one that is up to 0.1 eV per atom above the lowest, with another gap and another ranking of the magnetic orders.", "The ground state's moments on neptunium are the spins alone, without the orbital moments that spin–orbit coupling brings. The real moments on neptunium, and their order, may be quite different, or they may vanish.", "r²SCAN puts the filled 5f levels of neptunium too high and the empty ones too low, so the real gap may be much wider than r²SCAN's, as it was by 1.5 to 2 eV in our tests of three dioxides.", "With spin–orbit coupling a gap in r²SCAN is usually too narrow, so it needn't be nearer the real one than the gap without.", "r²SCAN can choose the wrong magnetic order, or give one to a crystal that really has none."], "caution": "Some of these results are doubtful; see the notes after them.", "structure": {"cell": {"a": 8.752, "b": 5.642, "c": 7.717, "beta": 100.28}, "sites": [["Hg", "2a", 0, 0, 0], ["Np", "2c", 0, 0, 0.5], ["P", "4i", 0.3275, 0, 0.268], ["O", "4i", 0.2263, 0, 0.4111], ["O", "4i", 0.2317, 0, 0.0802], ["O", "8j", 0.0691, 0.277, 0.7099]], "relaxed_in": "r²SCAN", "starting_structure": "a calculated one from the Alexandria database"}, "values": {"refractive_index_at_long_wavelengths": 1.7, "electronic_permittivity": 2.89, "refractive_index_at_589_nm": 1.72, "refractive_index_at_589_nm_by_polarisation": {"along b": 1.69, "along c": 1.71, "perpendicular to the bc plane": 1.76}, "birefringence_at_long_wavelengths": 0.068, "birefringence_at_589_nm": 0.072, "abbe_number": 49, "onset_of_direct_absorption_at_1_per_μm_eV": 4.13, "onset_above_band_gap_eV": 0.13, "onset_of_direct_absorption_at_10_per_μm_eV": 5.92, "direct_absorption_at_589_nm_per_μm": 0, "efficiency_of_an_ideal_solar_cell_0.5_μm_thick_by_direct_absorption_percent": 0.0}, "ground_state": {"method": "r²SCAN", "program": "dft", "energy_above_hull_meV_per_atom": 5, "magnetic_order": "antiferromagnetic"}, "notes_on_the_results": {"notes": ["Every transition is moved up by 2.07 eV, which makes the least direct gap 4.01 eV, as in HSE06. That is also its band gap, to within 0.02 eV.", "The transition across r²SCAN's least direct gap is forbidden or nearly so: its Kane energy 2|p|²/m is under 0.01 eV. No transition at that point up to 3.0 eV higher has a mean Kane energy of 1 eV.", "Some polarisation reaches 1 per μm at 4.10 eV, but from 4.46 to 5.03 eV none does, and only at 5.50 eV do they all. The first polarisation lies at 43° from a and the last at 17° from c, 81° apart. In between, the strongest absorption falls back to 0.00 per μm, at 4.66 eV.", "Up to 11 eV, the mean ε₂, smoothed by 0.1 eV, has peaks of 1.1 at 6.2 eV, 2.4 at 8.0 eV and 2.0 at 9.8 eV.", "The shift exceeds the gap that it corrects, so the strength of the absorption near the edge is uncertain. Where that absorption is strong, the index is uncertain too, even at long wavelengths. In a magnet one shift for all transitions is crude, and those within an ion's own shell, which colour many such crystals, are missing. With Np, spin–orbit coupling could lower the edge by anything from almost nothing to about 1.2 eV, and no value from this spectrum is corrected for that. If p, d or f levels of Hg and Np form a band edge, spin–orbit coupling mixes them, which can brighten a weak or forbidden transition, though not one that parity forbids, and can shrink the spread between polarisations. r²SCAN misplaces the f levels of Np, so the transitions from or to them are unreliable.", "A weaker band lies below the main absorption, and the onset at 1 per μm may be either's."]}, "run_times": {"this_property": ["HSE06 single point with band energies, 2 runs (24 atoms, 24 k-points, bands at 6 k-points, spin-polarised): 8.6 to 14 min each on 16 vCPUs.", "PBEsol+U single point, 2 runs (24 atoms, 8 k-points, spin-polarised): 13 to 46 s each on 4 vCPUs (Intel Xeon).", "PBEsol+U single point (24 atoms, 8 k-points, spin-polarised): 36 s on 16 vCPUs (AMD EPYC).", "PBEsol+U search for the lowest filling of the orbitals (24 atoms, 8 k-points, spin-polarised, light settings): 2.8 min on 4 vCPUs (Intel Xeon).", "r²SCAN single point with independent-particle optics, 2 runs (24 atoms, 112 k-points, spin-polarised): 6.7 min (1 k-point for the optics, 60 empty bands) and 30 min (102 empty bands, k·p interpolation between the k-points) on 16 vCPUs (Intel Xeon).", "Together these used 16 vCPU-hours."]}}